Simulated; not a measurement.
{"formula": "SrGaAl", "space_group": "P-6m2", "property": "plasma frequency and Fermi velocity", "method": {"name": "r²SCAN", "program": "The DFT code and BoltzTraP2 26.3.1", "known_error": "In our tests on 28 metals, its plasma frequencies missed the measured ones by 13% in the median and were mostly too high, most of all in the magnets Fe and FeSn, at 1.7 and 2.6 times the measured."}, "notes": ["BoltzTraP2 interpolated the bands from 216 irreducible k-points. The sums over the Fermi surface are at 300 K, without spin–orbit coupling. The plasma frequency is Drude's, unscreened. All electrons are taken to have one mean free path λ, which isn't calculated. Correlations that make electrons heavier are left out."], "structure": {"cell": {"a": 4.379, "c": 4.838}, "sites": [["Sr", "1a", 0, 0, 0], ["Ga", "1d", "1/3", "2/3", 0.5], ["Al", "1f", "2/3", "1/3", 0.5]], "relaxed_in": "r²SCAN", "starting_structure": "a calculated one from the Materials Project"}, "values": {"plasma_frequency_eV": 3.74, "rms_fermi_velocity_1e5_m_per_s": 5.79, "resistivity_times_mean_free_path_1e-16_ohm_m2": 21.5, "lowest_plasma_frequency_eV": 2.67, "highest_plasma_frequency_eV": 4.18, "resistivity_times_mean_free_path_along_best_axis_1e-16_ohm_m2": 17.6, "resistivity_times_mean_free_path_along_worst_axis_1e-16_ohm_m2": 38.8}, "ground_state": {"method": "r²SCAN", "program": "dft", "energy_above_hull_meV_per_atom": 0, "magnetic_order": "none"}, "notes_on_the_results": {"notes": ["The plasma frequency is 4.18 eV in the ab plane and 2.67 along c, with a root mean square of 3.74. On their own k-mesh, these sums have 0.43 states per eV and atom at the Fermi level.", "The resistivity times λ is 17.6 × 10⁻¹⁶ Ω m² in the ab plane and 38.8 along c, with a harmonic mean of 21.5."]}, "run_times": {"this_property": ["r²SCAN single point with band energies, 3 runs (3 atoms, 648 k-points): from 9 s (bands at 96 k-points) to 17 s (bands at 320 k-points) on 4 vCPUs (AMD EPYC), summing to 35 s.", "BoltzTraP2, band interpolation and Boltzmann transport, 2 runs (3 atoms, 3 bands): 7 s (96 irreducible k-points) and 8 s (216 irreducible k-points) on 4 vCPUs.", "Together these used 3.3 vCPU-minutes."]}}